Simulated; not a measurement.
{"formula": "Ni3S2", "space_group": "R32", "property": "relaxed structure and ground state", "method": {"name": "r²SCAN0", "program": "dft", "in_general": "The crystal is relaxed with density functional theory in a plane-wave PAW code, using r²SCAN0, a hybrid of r²SCAN with a quarter of exact exchange, with spin. DFT starts from a learned potential's guess (PET-MAD or PET-OMat) where that lies near the starting structure, and from the starting structure too where the guess goes far. A few collinear magnetic orders are tried wherever a moment survives, and the relaxation keeps the starting symmetry unless such an order lowers it. All this is at 0 K, for perfectly ordered crystals, without zero-point energy, spin–orbit coupling, a Hubbard U or long-range dispersion forces. Here r²SCAN relaxes each crystal first and searches its magnetic orders. r²SCAN0 then relaxes it again on a coarser k-mesh, and its energy is corrected to the usual mesh by the change that r²SCAN shows between the two. In HSE06, where we tested it, that leaves an error of about 2 meV per atom in an insulator, and up to 20 in a metal. Where both functionals give a crystal no moments and a gap of over 0.15 eV, and r²SCAN shows that the coarser mesh displaces its structure, that is corrected in the same way.", "caveats": ["Elemental Ni's magnetic order and energy are in doubt, since its d orbitals have several states. In our tests in HSE06, a ferromagnet of lower symmetry lay 0.05 eV per atom below the cubic one that was compared."]}, "notes": ["r²SCAN0 began from r²SCAN's result, and ran on a coarser k-mesh. Its energy is corrected to the usual mesh by the change that r²SCAN shows between the two, which in a metal leaves it uncertain by 5 to 20 meV per atom.", "Elemental Ni's magnetic order and energy are in doubt, since its d orbitals have several states. In our tests in HSE06, a ferromagnet of lower symmetry lay 0.05 eV per atom below the cubic one that was compared."], "values": {"volume_Å3_per_atom": 15.49, "density_g_per_cm3": 5.15, "formation_energy_eV_per_atom": -0.585, "band_gap_eV": 0.0, "magnetic_order": "ferromagnetic", "net_spin_moment_μB_per_formula_unit": 4.0, "largest_atomic_spin_moment_μB": 1.23}, "structure": {"cell": {"a": 6.003, "c": 7.445}, "sites": [["Ni", "9d", 0.7223, 0, 0], ["S", "6c", 0, 0, 0.2451]], "relaxed_in": "r²SCAN0", "starting_structure": "a measured one from the Crystallography Open Database", "before_relaxation": {"space_group": "R32", "cell": {"a": 5.746, "c": 7.135}, "sites": [["Ni", "9d", 0.747, 0, 0], ["S", "6c", 0, 0, 0.245]]}}, "measured": ["Measured at an unlisted temperature: a = 5.746 Å and c = 7.135 Å (Fleet, American Mineralogist 62, 341, 1977; COD 9000564). The relaxed volume is 13.9% larger. In the measured cell, the relaxed fractional coordinates put every atom within 0.15 Å of its measured place."], "notes_on_the_results": {"notes": ["Relaxed Ni₃S₂: space group R32, 5 atoms in the primitive cell, 15.49 Å³ per atom, 5.15 g/cm³", "Neighbours: Ni has 4 S (2 at 2.28 and 2 at 2.47 Å) and 4 Ni (2 at 2.55 and 2 at 2.89 Å). S has 6 Ni (3 at 2.28 and 3 at 2.47 Å).", "Formation energy: −0.585 eV per atom, from fcc Ni (space group Fm-3m, antiferromagnetic in the lowest state that our search found in r²SCAN0, unlike the real metal) and orthorhombic S₈ (space group Fddd).", "Magnetism: ferromagnetic, with a net moment of 4.00 μB per formula unit (μ₀M = 0.602 T). The moments within atomic spheres, whose radii are about 0.4 of each atom's shortest bond and so grow with it, are Ni 1.23, S 0.14 μB. r²SCAN gives smaller moments or none. These came from a start with parallel high spins in r²SCAN0, which ended 85 meV per atom below its run from r²SCAN's state, before any atom moved. Opposed spins of that size weren't tried, so they may lie lower.", "The d or f electrons can settle in several states. Started from orbitals that a U had ordered, they end 84 meV per atom lower than from the usual start, before r²SCAN0 moves any atom, and that state is given. The U itself isn't in the result.", "r²SCAN had relaxed the crystal to 13.13 Å³ per atom.", "Band gap (r²SCAN0): none, so it is a metal."]}, "run_times": {"this_calculation": ["The learned potential PET-OMat, first guess at the structure, which DFT may not use (5 atoms): 16 s on 4 vCPUs (Intel Xeon).", "r²SCAN single point, 9 runs (5 atoms): from 4 s (500 k-points, light settings) to 32 s (1,024 k-points, spin-polarised) on 4 vCPUs (AMD EPYC), summing to 94 s.", "r²SCAN relaxation (5 atoms, 9×9×9 k-mesh, 7 steps): 9 s on 4 vCPUs (AMD EPYC).", "r²SCAN+U single point, 12 runs: from 4 s (5 atoms, 500 k-points, light settings) to 22 s (10 atoms, 216 k-points, spin-polarised, light settings) on 4 vCPUs (AMD EPYC), summing to 1.8 min.", "r²SCAN+U single point, 2 runs (10 atoms, spin-polarised): 16 s (250 k-points, light settings) and 20 s (9×9×9 k-mesh) on 16 vCPUs.", "r²SCAN+U single point (10 atoms, 6×6×6 k-mesh, spin-polarised, light settings): 69 s on 4 vCPUs (AMD EPYC).", "r²SCAN+U search for the lowest filling of the orbitals (10 atoms, 25 k-points, spin-polarised, light settings): 30 s on 4 vCPUs (AMD EPYC).", "r²SCAN0 single point, 4 runs (5 atoms, 6×6×6 k-mesh): from 30 s to 4.7 min (spin-polarised) on 16 vCPUs, summing to 9.0 min.", "PBEsol+U single point (5 atoms, 50 k-points, spin-polarised): 4 s on 4 vCPUs (AMD EPYC).", "r²SCAN0 relaxation, 2 runs (5 atoms, 6×6×6 k-mesh, spin-polarised): 3.3 min (6 steps) and 14 min (11 steps) on 16 vCPUs (AMD EPYC).", "Together these used 7.5 vCPU-hours."]}}